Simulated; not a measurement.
{"formula": "YRh", "space_group": "Pm-3m", "property": "relaxed structure and ground state", "method": {"name": "r²SCAN+D3", "program": "dft", "in_general": "The crystal is relaxed with density functional theory in a plane-wave PAW code, using r²SCAN+D3, with spin. That is r²SCAN, a meta-GGA functional, with the D3(BJ) correction for dispersion forces. DFT starts from a learned potential's guess (PET-MAD or PET-OMat) where that lies near the starting structure, and from the starting structure too where the guess goes far. A few collinear magnetic orders are tried wherever a moment survives, and the relaxation keeps the starting symmetry unless such an order lowers it. All this is at 0 K, for perfectly ordered crystals, without zero-point energy, spin–orbit coupling or a Hubbard U. D3 adds an attraction between pairs of atoms, whose strength goes by their elements and their numbers of neighbours. It is used with Becke–Johnson damping and without its three-body term. D4 has one, but its pair terms differ too, since they depend on charges and have other fitted numbers. In the binding between layers, chains or molecules, that difference outweighed the triples in about half of 38 crystals that we compared. For some elements the pairs' strength can change abruptly with the number of neighbours, which put steps of up to 75 meV per atom in the energies of their measured crystals as we scaled the cells. Such steps turned up with Cr, Mn, Fe, Co, Ni, Ge, Mo, Tc, Ru, Pd, In, Sn, W, Re, Tl and Pb, though seldom with some of them."}, "values": {"volume_Å3_per_atom": 19.6, "density_g_per_cm3": 8.12, "formation_energy_eV_per_atom": -0.881, "band_gap_eV": 0.0, "magnetic_order": "none"}, "structure": {"cell": {"a": 3.397}, "sites": [["Y", "1a", 0, 0, 0], ["Rh", "1b", 0.5, 0.5, 0.5]], "relaxed_in": "r²SCAN+D3", "starting_structure": "a measured one from the Crystallography Open Database", "before_relaxation": {"space_group": "Pm-3m", "cell": {"a": 3.407}, "sites": [["Y", "1a", 0, 0, 0], ["Rh", "1b", 0.5, 0.5, 0.5]]}}, "measured": ["Measured at an unlisted temperature: a = 3.407 Å (Dwight et al., Acta Crystallographica 18, 835, 1965; COD 2310893). The relaxed volume is 0.9% smaller."], "notes_on_the_results": {"notes": ["Relaxed YRh: space group Pm-3m, 2 atoms in the primitive cell, 19.60 Å³ per atom, 8.12 g/cm³", "Neighbours: Y has 8 Rh at 2.94 Å and 6 Y at 3.40 Å. Rh has 8 Y at 2.94 Å and 6 Rh at 3.40 Å.", "Formation energy: −0.881 eV per atom, from hcp Y (space group P6_3/mmc, ferromagnetic in r²SCAN+D3, unlike the real metal; the moments lower it by about 40 meV per atom) and fcc Rh (space group Fm-3m).", "Magnetism: no moments. No lower state came from starting with parallel spins. The first, coarse run had moments, which died in the relaxation.", "Band gap (r²SCAN+D3): none, so it is a metal. The density of states at the Fermi level, averaged over about 0.1 eV, is 0.43 per eV per atom."]}, "run_times": {"this_calculation": ["r²SCAN+D3 single point, 4 runs (2 atoms): from 3 s (256 k-points, spin-polarised) to 3 s (1,372 k-points, spin-polarised, light settings) on 4 vCPUs (AMD EPYC), summing to 12 s.", "r²SCAN+D3 relaxation, 3 runs (2 atoms, 4 steps): from 6 s (2,916 k-points, spin-polarised) to 6 s (5,488 k-points) on 4 vCPUs (AMD EPYC), summing to 18 s.", "r²SCAN+D3 single point with band energies (2 atoms, 1,024 k-points, bands at 190 k-points): 3 s on 4 vCPUs (AMD EPYC).", "s-dftd3, D3 dispersion energies at several volumes (2 atoms): 1 s on 4 vCPUs (Intel Xeon).", "Together these used 2.3 vCPU-minutes."]}}